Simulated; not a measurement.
{"formula": "Pd2GeSb", "space_group": "P2_1/c", "property": "plasma frequency and Fermi velocity", "method": {"name": "r²SCAN", "program": "The DFT code and BoltzTraP2 26.3.1", "known_error": "In our tests on 28 metals, its plasma frequencies missed the measured ones by 13% in the median and were mostly too high, most of all in the magnets Fe and FeSn, at 1.7 and 2.6 times the measured."}, "notes": ["BoltzTraP2 interpolated the bands from 3920 irreducible k-points. The sums over the Fermi surface are at 300 K, without spin–orbit coupling. The plasma frequency is Drude's, unscreened. All electrons are taken to have one mean free path λ, which isn't calculated. Correlations that make electrons heavier are left out."], "caution": "The crystal's structure or ground state is in some doubt; see the notes after the results.", "structure": {"cell": {"a": 7.714, "b": 6.699, "c": 5.712, "beta": 91}, "sites": [["Pd", "4e", 0.1031, 0.1977, 0.0027], ["Pd", "4e", 0.3491, 0.7264, 0.5147], ["Ge", "4e", 0.118, 0.5725, 0.8044], ["Sb", "4e", 0.3699, 0.0914, 0.7224]], "relaxed_in": "r²SCAN", "starting_structure": "a calculated one from the Alexandria database"}, "values": {"plasma_frequency_eV": 4.62, "rms_fermi_velocity_1e5_m_per_s": 6.5, "resistivity_times_mean_free_path_1e-16_ohm_m2": 15.9, "lowest_plasma_frequency_eV": 4.06, "highest_plasma_frequency_eV": 5.1, "resistivity_times_mean_free_path_along_best_axis_1e-16_ohm_m2": 13.6, "resistivity_times_mean_free_path_along_worst_axis_1e-16_ohm_m2": 19.7}, "ground_state": {"method": "r²SCAN", "program": "dft", "energy_above_hull_meV_per_atom": 46, "magnetic_order": "none"}, "notes_on_the_results": {"notes": ["The plasma frequency is 5.10 eV at 2° from the normal to the bc plane, 4.63 along b and 4.06 at 2° from c, with a root mean square of 4.62. On their own k-mesh, these sums have 0.36 states per eV and atom at the Fermi level.", "The resistivity times λ is 13.6 × 10⁻¹⁶ Ω m² along a, 15.5 along b and 19.7 normal to the ab plane, with a harmonic mean of 15.9.", "The remaining notes are on the crystal's structure and ground state.", "Started from a learned potential's guess instead, DFT relaxes the crystal into another form, with space group P2_1/c and 18.76 Å³ per atom, which is 9 meV per atom lower, and which the energy above the hull doesn't count."]}, "run_times": {"this_property": ["r²SCAN single point with band energies, 14 runs (16 atoms, 144 k-points): from 29 s (bands at 77 k-points) to 2.3 min (bands at 784 k-points) on 16 vCPUs, summing to 17 min.", "BoltzTraP2, band interpolation and Boltzmann transport, 4 runs (16 atoms, 8 bands): from 3 s (77 irreducible k-points) to 11 s (1,456 irreducible k-points) on 4 vCPUs (AMD EPYC), summing to 24 s.", "BoltzTraP2, band interpolation and Boltzmann transport (16 atoms, 8 bands, 3,920 irreducible k-points): 51 s on 32 vCPUs (Intel Xeon).", "Together these used 5.1 vCPU-hours."]}}